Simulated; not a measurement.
{"formula": "PuP5", "space_group": "P2_1/m", "property": "effective masses", "method": {"name": "r²SCAN without spin–orbit coupling or phonons, as the bare bands' conductivity masses, averaged over each edge's carriers at 300 K", "program": "The DFT code and BoltzTraP2 26.3.1", "known_error": "We have no test on magnets or on f bands, whose masses depend strongly on the functional."}, "notes": ["A carrier's mass is the harmonic mean over directions.", "The distance to the next band is the least at one k-point, among the states within 0.1 eV of the edge.", "The moments are held in their order, which a real crystal may have lost at 300 K. Another order, even of nearly the same energy, can halve or double a heavy mass.", "In reality an actinide's 5f bands are much changed by spin–orbit coupling and by correlation, which are left out, so the figures for any edge that is made of them are only a rough guide.", "Coordinates of k are in the reciprocal axes of the conventional cell.", "The remaining notes are on the crystal's structure and ground state.", "A partly filled 5f shell has several states in r²SCAN, and a calculation can end in one that is up to 0.1 eV per atom above the lowest, with another gap and another ranking of the magnetic orders.", "The ground state's two gaps alone don't show whether spin–orbit coupling has inverted the bands.", "With spin–orbit coupling a gap in r²SCAN is usually too narrow, unless the bands are inverted, so it needn't be nearer the real one than the gap without.", "r²SCAN can choose the wrong magnetic order, or give one to a crystal that really has none."], "caution": "Some of these results are doubtful; see the notes after them.", "values": {"electron_mass_mₑ": 1.5, "electron_masses_by_direction_mₑ": {"at 10° from [10−1]": 0.71, "along [101]": 2.9, "along b": 5.5}, "electron_density_of_states_mass_mₑ": 1.9, "effective_density_of_conduction_states_at_300_K_per_cm3": 6.8e+19, "conduction_bottom_at": "zone-boundary point k = (0, 0.5, 0)", "distance_to_the_next_conduction_band_of_its_spin_eV": 0.16, "hole_mass_mₑ": 1.6, "hole_masses_by_direction_mₑ": {"at 8° from a": 0.9, "along b": 2.2, "at 8° from the normal to the ab plane": 2.7}, "hole_density_of_states_mass_mₑ": 1.8, "effective_density_of_valence_states_at_300_K_per_cm3": 6.1e+19, "valence_top_at": "zone-boundary point k = (0.5, 0.5, −0.5)", "distance_to_the_next_valence_band_of_its_spin_eV": 0.16}, "structure": {"cell": {"a": 4.642, "b": 9.58, "c": 5.546, "beta": 108.56}, "sites": [["Pu", "2e", 0.11, 0.25, 0.3968], ["P", "2e", 0.2656, 0.25, 0.9332], ["P", "4f", 0.2942, 0.5573, 0.3902], ["P", "4f", 0.3747, 0.5938, 0.0246]], "relaxed_in": "r²SCAN", "starting_structure": "a calculated one from the Alexandria database"}, "ground_state": {"method": "r²SCAN", "program": "dft", "energy_above_hull_meV_per_atom": 5, "magnetic_order": "antiferromagnetic"}, "notes_on_the_results": {"notes": ["Spin–orbit coupling, which is left out, takes much of r²SCAN's gap, so the real masses may be far from these, and even several times lighter.", "HSE06 puts the conduction bottom near k = (0, 0.28, 0.5), so the electrons' masses may differ from these.", "HSE06 puts the valence top at zone-boundary point k = (0.5, 0, −0.5), so the holes' masses may differ from these.", "The gap of these bands, 0.21 eV, is well under HSE06's, 0.52, so their edges may be other states than the real ones, or have other shapes.", "The remaining notes are on the crystal's structure and ground state.", "The crystal lies 5 meV per atom above another structure of this formula, one built by analogy with a form of SmP₅, in space group P2_1/m too, with much the same sites but 4% larger in volume.", "The ground state's moments on plutonium are the spins alone, without the orbital moments that spin–orbit coupling brings. The real moments on plutonium, and their order, may be quite different, or they may vanish.", "In r²SCAN, a gap as narrow as this crystal's is often half the real one, or less."]}, "run_times": {"this_property": ["r²SCAN single point with band energies, 5 runs (12 atoms, 180 k-points, spin-polarised): from 30 s (bands at 84 k-points) to 3.6 min (bands at 320 k-points) on 16 vCPUs, summing to 11 min.", "BoltzTraP2, band interpolation and Boltzmann transport (12 atoms, 12 bands, 588 irreducible k-points): 7 s on 4 vCPUs (AMD EPYC).", "Together these used 2.9 vCPU-hours."]}}